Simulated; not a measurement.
{"formula": "Cu3TiSe4", "space_group": "P-43m", "property": "Bader charges", "method": {"name": "r²SCAN, with Bader's analysis of the density", "program": "our DFT code", "known_error": "In our tests on over 100 crystals, our DFT code's and VASP's mean charges of an element differed by 0.01 e in the median, and by about 0.3 e at most, in perchlorates, where our DFT code's match a calculation with all the electrons."}, "notes": ["A Bader charge is not an oxidation state: in a salt it's usually smaller, and in an alloy it also counts how the atoms share the space.", "Our own script averages the atoms' charges, and gives any maximum of the density on a bond between two like atoms of a non-metal or metalloid to those atoms.", "Electrons between the atoms, as in an electride, count as an atom's unless the density has a maximum there."], "structure": {"cell": {"a": 5.629}, "sites": [["Cu", "3c", 0, 0.5, 0.5], ["Ti", "1b", 0.5, 0.5, 0.5], ["Se", "4e", 0.2525, 0.2525, 0.2525]], "relaxed_in": "r²SCAN", "starting_structure": "a calculated one, made by putting other elements into a structure from the Materials Project or the Crystallography Open Database and relaxing it with the learned potential PET-OMat"}, "values": {"mean_charges_e": {"Cu": 0.39, "Ti": 1.58, "Se": -0.69}, "mean_basin_volumes_Å3": {"Cu": 15.0, "Ti": 9.9, "Se": 30.9}}, "ground_state": {"method": "r²SCAN", "program": "our DFT code", "energy_above_hull_meV_per_atom": 0, "magnetic_order": "none"}, "run_times": {"this_property": ["Our DFT code, r²SCAN single point with Bader charges (8 atoms, 500 k-points): 27 s on 4 vCPUs (Intel Xeon)."]}}